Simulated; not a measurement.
{"formula": "CaMo2O7", "space_group": "P2_1", "property": "lattice thermal conductivity", "of": {"temperature_K": 300}, "method": {"name": "harmonic phonons by finite displacements in r²SCAN", "program": "Our DFT code for the forces and phonopy 4.13 for the interpolation, with our own scripts for the force constants and sums", "known_error": "In our tests of r²SCAN, 11 of 136 crystals with a measured structure had an imaginary mode, and in 7 crystals whose lowest mode was at 20i to 73i cm⁻¹, VASP's lay within 9 cm⁻¹ of it."}, "notes": ["Wavevectors q are in the reciprocal axes of the conventional cell.", "The remaining notes are on the crystal's structure and ground state.", "In a wide-gap oxide of Ti, V, Nb, Ta, Mo or W, the gap in r²SCAN is typically 0 to 15% below the measured edge of absorption, by our tests."], "caution": "Some of these results are doubtful; see the notes after them.", "values": {"conductivity_W_per_m_K": null}, "structure": {"cell": {"a": 6.99, "b": 7.333, "c": 7.359, "beta": 100.93}, "sites": [["Ca", "2a", 0.1264, 0, 0.0391], ["Mo", "2a", 0.2429, 0.1082, 0.5648], ["Mo", "2a", 0.3541, 0.5095, 0.0878], ["O", "2a", 0.1019, 0.0457, 0.7267], ["O", "2a", 0.1699, 0.9959, 0.3533], ["O", "2a", 0.1865, 0.6843, 0.012], ["O", "2a", 0.2056, 0.3163, 0.0663], ["O", "2a", 0.2274, 0.3369, 0.5315], ["O", "2a", 0.4765, 0.9905, 0.0546], ["O", "2a", 0.4925, 0.548, 0.3247]], "relaxed_in": "r²SCAN", "starting_structure": "a calculated one from the Alexandria database"}, "ground_state": {"method": "r²SCAN", "program": "our DFT code", "energy_above_hull_meV_per_atom": 98, "magnetic_order": "none"}, "notes_on_the_results": {"notes": ["No conductivity was calculated, since the Boltzmann equation needs every phonon to be real.", "There are imaginary modes at 2 of the 8 wavevectors that were calculated. The lowest calculated mode is 26i cm⁻¹ at q = (1/2, 0, 1/2). It has 73% of its kinetic energy on O and 26% on Mo. O moves furthest. So the crystal would distort at 0 K, unless zero-point motion prevents it. Heat can make such a structure stable, which harmonic phonons can't show."]}, "run_times": {"this_property": ["Our DFT code, r²SCAN single point, 61 runs (20 atoms, 32 k-points): 22 to 35 s each on 4 vCPUs (AMD EPYC), summing to 28 min.", "Our DFT code, r²SCAN single point, 210 runs (40 atoms, 16 k-points): 13 to 22 s each on 16 vCPUs (AMD EPYC), summing to 61 min.", "Our DFT code, r²SCAN DFPT permittivity and Born charges with their ground state (20 atoms, 24 k-points, further k-points of its own for the field's response): 57 s on 4 vCPUs (Intel Xeon Platinum 8488C).", "phonopy, phonon spectrum and thermal properties from given force constants (20 atoms): 5 s on 4 vCPUs (AMD EPYC).", "phonopy, phonon density of states from given force constants (20 atoms): 2 s on 4 vCPUs (AMD EPYC).", "Together these used 18 vCPU-hours."]}}